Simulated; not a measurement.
{"formula": "Ca4GeN4", "space_group": "P-1", "property": "surface energy and band edges", "of": {"face": "(0 0 1)", "termination": "Ca, with CaN at 0.33 Å beneath it as cut"}, "method": {"name": "r²SCAN on a slab, with HSE06 for the band edges that are marked so", "program": "dft", "known_error": "In our tests on ten faces, ionisation energies were on average 0.4 eV off in HSE06 and 0.8 in r²SCAN, and up to 1.1 and 1.7 too low (MgO), and seven faces' affinities 0.3 and 0.4 eV off on average, and up to 0.9 and 1.2; the surface energy is untested."}, "notes": ["The band edges are the crystal's own, and leave out the face's states in the gap.", "The cut breaks 24.3 Ca–N (2.34 to 2.62 Å) bonds per nm², for the two new faces together.", "The slab is bare and stoichiometric. A learned potential (PET-OMat) chose its cut and starting positions, from which r²SCAN relaxed it, with its middle held. A reconstruction may have been missed.", "The remaining notes are on the crystal's structure and ground state.", "The gap in r²SCAN is typically 20 to 30% too narrow, by our tests."], "caution": "Some of these results are doubtful; see the notes after them.", "structure": {"cell": {"a": 5.884, "b": 6.026, "c": 8.759, "alpha": 71.83, "beta": 80.01, "gamma": 68.28}, "sites": [["Ca", "2i", 0.2183, 0.4362, 0.3299], ["Ca", "2i", 0.2328, 0.9558, 0.1095], ["Ca", "2i", 0.2676, 0.7813, 0.5197], ["Ca", "2i", 0.2719, 0.5088, 0.9317], ["Ge", "2i", 0.279, 0.1535, 0.7478], ["N", "2i", 0.0233, 0.2923, 0.8944], ["N", "2i", 0.1008, 0.1718, 0.5815], ["N", "2i", 0.4721, 0.3666, 0.6937], ["N", "2i", 0.4867, 0.8296, 0.855]], "relaxed_in": "r²SCAN", "starting_structure": "a calculated one from the Open Quantum Materials Database", "slab": {"atoms": 54, "thickness_A": 24.9, "surface_cell": {"a": 5.88, "b": 6.03, "gamma": 68.3}}}, "values": {"surface_energy_J_per_m2": 1.38, "ionisation_energy_eV": 2.52, "electron_affinity_eV": 0.57, "ionisation_energy_hse06_eV": 2.86, "electron_affinity_hse06_eV": 0.28, "gap_at_face_eV": 1.19, "empty_surface_states_below_conduction_bottom_eV": 0.76, "tensile_surface_stress_averaged_over_directions_N_per_m": -0.5, "outer_atoms_move_out_from_slab_middle_A": {"Ca": -0.01}}, "ground_state": {"method": "r²SCAN", "program": "dft", "energy_above_hull_meV_per_atom": 16, "magnetic_order": "none"}, "notes_on_the_results": {"notes": ["Relaxing moves N atoms by up to 1.3 Å, so the values are of a face that has rearranged, and may no longer end as it was cut.", "The lowest of the face's empty states lies only 1.33 eV under the vacuum level, and so may reach well outside the face.", "The remaining notes are on the crystal's structure and ground state.", "The crystal lies 16 meV per atom above another structure of this formula, one from the Materials Project in space group P2_1/c."]}, "run_times": {"this_property": ["The learned potential PET-OMat, first guess at the structure, which DFT may not use (18 atoms): 13 s on 4 vCPUs (AMD EPYC).", "The learned potential PET-OMat, screening and relaxations of candidate slabs, 4 runs (at most 128 atoms): from 97 s (1 face) to 12 min (19 faces) on 16 vCPUs, summing to 18 min.", "r²SCAN relaxation in a fixed cell, 6 runs (cell with vacuum): from 13 s (36 atoms, 9 k-points, 7 steps) to 4.3 min (144 atoms, 6 k-points, 7 steps) on 16 vCPUs, summing to 9.0 min.", "r²SCAN single point, 10 runs: from 21 s (18 atoms, 135 k-points) to 3.8 min (144 atoms, 9 k-points, cell with vacuum) on 16 vCPUs (Intel Xeon), summing to 12 min.", "r²SCAN single point, 2 runs: 31 s (18 atoms, 48 k-points) and 32 s (36 atoms, 6 k-points, cell with vacuum) on 4 vCPUs (Intel Xeon).", "r²SCAN single point with band energies, 3 runs (cell with vacuum): from 33 s (54 atoms, 16 k-points, bands at 29 k-points) to 5.5 min (144 atoms, 9 k-points, bands at 14 k-points) on 16 vCPUs, summing to 9.4 min.", "r²SCAN single point with band energies, 2 runs (18 atoms, 32 k-points, bands at 1 k-point): 16 to 18 s each on 4 vCPUs (Intel Xeon).", "HSE06 single point, 4 runs: from 21 s (18 atoms, 32 k-points) to 7.4 min (90 atoms, 4 k-points, cell with vacuum) on 16 vCPUs, summing to 13 min.", "Together these used 17 vCPU-hours.", "These runs were for 3 cuts of its faces together."]}}